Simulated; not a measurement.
{"formula": "Ca3LaTe4", "space_group": "I4/mmm", "property": "relaxed structure and formation energy", "method": {"name": "r²SCAN+rVV10", "program": "dft"}, "notes": ["A learned potential took the relaxation's first steps, and DFT finished it. No distortion of lower symmetry was looked for, except any that an order of spins or orbitals brings, so the crystal may be unstable against one.", "The values with spin–orbit coupling rest on a further run, with no atom moved. All the others leave it out.", "The hull is built from a list of measured and predicted phases of these elements, in the same method. Most of those were relaxed by a learned potential and then loosely by DFT, which in a few left the potential's cell as it was.", "The states at the Fermi level are averaged over about 0.1 eV.", "A label such as Ca1 counts that element's sites, in the structure's order.", "The formation energy is relative to fcc Ca, double hcp La and trigonal Te.", "Our list of phases has no other structure of this formula, so none was compared."], "values": {"formation_energy_eV_per_atom": -1.869, "energy_above_hull_meV_per_atom": 36, "cohesive_energy_eV_per_atom": 4.48, "band_gap_eV": 0.0, "states_at_fermi_level_per_eV_per_atom": 0.29, "unenhanced_sommerfeld_coefficient_mJ_per_K2_per_mol_of_atoms": 0.68, "density_g_per_cm3": 4.94, "volume_Å3_per_atom": 32.35, "magnetic_order": "none", "formation_energy_with_spin_orbit_eV_per_atom": -1.861, "band_gap_with_spin_orbit_eV": 0.0, "states_at_fermi_level_with_spin_orbit_per_eV_per_atom": 0.29, "dimensions_of_bonding": 3, "is_polar": false, "nearest_neighbours_Å": {"Ca–Te": 3.14, "La–Te": 3.19}, "neighbours": {"Ca1": "6 Te (2 at 3.14 and 4 at 3.19 Å) [CaTe₆ octahedron]", "Ca2": "6 Te at 3.19 Å [CaTe₆ octahedron]", "La": "6 Te (4 at 3.19 and 2 at 3.24 Å) [LaTe₆ octahedron]", "Te1": "4 Ca at 3.19 Å and 2 La at 3.19 Å", "Te2": "5 Ca (1 at 3.14 and 4 at 3.19 Å) and 1 La at 3.24 Å"}, "lowest_mixture_of_other_formulas": [{"formula": "CaTe", "space_group": "Fm-3m", "share_of_atoms": 0.75, "formation_energy_eV_per_atom": -1.927, "structure_is_from": "the Materials Project"}, {"formula": "LaTe", "space_group": "Fm-3m", "share_of_atoms": 0.25, "formation_energy_eV_per_atom": -1.842, "structure_is_from": "the Materials Project"}], "energy_above_that_mixture_meV_per_atom": 36}, "structure": {"cell": {"a": 6.372, "c": 12.751}, "sites": [["Ca", "2a", 0, 0, 0], ["Ca", "4d", 0, 0.5, 0.25], ["La", "2b", 0, 0, 0.5], ["Te", "4c", 0, 0.5, 0], ["Te", "4e", 0, 0, 0.2462]], "relaxed_in": "r²SCAN+rVV10", "before_relaxation": {"source": "a calculated one from the Alexandria database", "space_group": "I4/mmm", "cell": {"a": 6.417, "c": 12.825}, "sites": [["Ca", "2a", 0, 0, 0], ["Ca", "4d", 0, 0.5, 0.25], ["La", "2b", 0, 0, 0.5], ["Te", "4c", 0, 0.5, 0], ["Te", "4e", 0, 0, 0.2468]]}}, "notes_on_the_results": {"notes": ["Through its 6 Te, Ca1 shares edges with 8 Ca and 4 La, and corners with 4 Ca (Ca–Te–Ca 180°) and 2 La. Through its 6 Te, Ca2 shares edges with 8 Ca and 4 La, and corners with 6 Ca (Ca–Te–Ca 178 to 180°). Through its 6 Te, La shares edges with 12 Ca, and corners with 2 Ca and 4 La (La–Te–La 180°).", "No lower state came from starting with parallel or opposed spins. The first, coarse run had moments, which died in the relaxation."], "on_the_method": {"known_error": "On compounds with a large volume per atom in our tests, it missed measured formation enthalpies by 0.06 eV per atom and volumes by 1.7% on average. Its competing phases and elements may have used any of our builds. Put on one zero, their energies agreed within 0.13 meV per atom in nine of ten, but about one magnetic run in fifty ended in another state."}}, "run_times": {"relaxation_and_ground_state": ["The learned potential PET-MAD, first guess at the structure, which DFT may not use (8 atoms): 15 s on 4 vCPUs (AMD EPYC).", "r²SCAN+rVV10 single point, 7 runs (8 atoms): from 9 s (128 k-points, light settings) to 23 s (392 k-points) on 4 vCPUs (AMD EPYC), summing to 1.7 min.", "r²SCAN+rVV10 single point, 2 runs (16 atoms, 64 k-points, spin-polarised, light settings): 10 s each on 16 vCPUs (AMD EPYC).", "r²SCAN+rVV10 relaxation, 2 runs (8 atoms, 147 k-points, spin-polarised, 5 steps): 9 to 13 s each on 16 vCPUs (AMD EPYC).", "r²SCAN+rVV10 single point with band energies (8 atoms, 200 k-points, bands at 102 k-points): 14 s on 16 vCPUs (AMD EPYC).", "r²SCAN+rVV10 single point with density of states (8 atoms, 75 k-points, 600-point k-mesh for the density of states): 24 s on 4 vCPUs (AMD EPYC).", "r²SCAN+rVV10+SOC single point with density of states (8 atoms, 75 k-points, 600-point k-mesh for the density of states): 20 s on 16 vCPUs (AMD EPYC).", "Together these used 30 vCPU-minutes."]}}